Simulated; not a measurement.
{"material": "amorphous Si₆₉Y₂₂Al₉ oxide", "family": "silicate glasses and oxynitrides", "design": {"base": "Si", "second": "Al", "second_percent": 9, "third": "Y", "third_percent": 22, "fourth": null, "fourth_percent": 0, "nitrogen": 0}, "nominal_atomic_percent": {"Al": 3.16, "O": 64.85, "Si": 24.25, "Y": 7.73}, "method": "One cell of this glass, which learned potentials quenched from the melt and DFT then relaxed. One cell's values scatter about the glass's. Springs kept the hot anions from pairing. So fast a quench leaves more disorder than a real glass has, and the composition may really crystallise or unmix. VASP then calculated the cells in r²SCAN+rVV10 at one k-point, without spin. A cell counts as relaxed if no force is over 0.15 eV/Å. A learned potential proposes how the ions follow a strain or a field, and directions in which it slides are pinned. That can leave one cell's modulus a fifth too high. The moduli are Voigt's averages, an upper bound. Neighbours are counted within 1.32 times the cation's usual distance to its three nearest anions, and their means are over the cations. The mean bond length averages each kind of bond's median. The formation energy is from the elements' crystals and molecules, whose runs had their own cutoff and k-meshes, with no correction. The electrons' responses are plain r²SCAN's. The spectrum is of independent electrons on a finer mesh, with the empty bands raised by HSE06's shift. Tauc's line is fitted where α is 30,000 to 200,000 per cm, and no gap is given where it ends well below the cells' lowest transitions. The index is at 633 nm, from ε∞ in a finite field, with that spectrum's dispersion.", "check_against_measurements": {"summary": "Against measurements on dense films and bulk glasses of oxides and oxynitrides, this method's mean error, and its root-mean-square error in a change, were: density 1% low and 5% (45 cases); Young's modulus 18% low and 21% (29 cases); index 1% high and 3% (34 cases); dielectric constant κ 3% low and 37% (76 cases); Tauc gap 13% low and 23% (31 cases, and 1 with no value). Over amorphous materials of all sorts, they were 1% high and 2% for 50 bond lengths, and 1% high and 13% for 53 coordination numbers. No formation energy or thermal conductivity was compared.", "properties": {"density": {"bar": "met", "least_change_taken_as_resolved": "12%"}, "Young's modulus": {"bar": "missed, with an error in a change of 21% (23% among films), against a bar of 11% and 64% for predicting no change", "least_change_taken_as_resolved": "26%"}, "refractive index": {"bar": "missed, with an error in a change of 4.1% among films, against a bar of 3.5% and 19% for predicting no change", "least_change_taken_as_resolved": "7%"}, "dielectric constant κ": {"bar": "missed, with an error in a change of 37% (45% among films), against a bar of 15% and 90% for predicting no change", "least_change_taken_as_resolved": "45%"}, "Tauc gap": {"bar": "missed, with an error in a change of 23%, against a bar of 9% and 39% for predicting no change", "least_change_taken_as_resolved": "26%"}, "mean bond length": {"bar": "missed, with an error in a change of 2.7% among films, against a bar of 2% and 22% for predicting no change", "least_change_taken_as_resolved": "4%"}, "mean coordination number": {"bar": "missed, with an error in a change of 13% (15% among films), against a bar of 10% and 69% for predicting no change", "least_change_taken_as_resolved": "17%"}}}, "atoms_in_the_cell": {"Al": 3, "O": 63, "Si": 24, "Y": 7}, "density_g_per_cm3": 2.928, "youngs_modulus_gpa": 77.568, "mean_coordination": 4.412, "mean_bond_length_angstrom": 1.828, "formation_energy_ev_per_atom": -3.154, "bulk_modulus_gpa": 49.694, "shear_modulus_gpa": 31.281, "failures": [], "structure_from_the_learned_potential": {"cubic_cell_side_angstrom": 11.114, "positions_angstrom": {"Al": [[2.467, 0.061, 6.212], [9.072, 3.317, 6.783], [6.499, 6.934, 6.578]], "O": [[7.296, 3.237, 6.806], [3.335, 0.99, 0.143], [4.441, 9.442, 9.544], [4.522, 4.64, 4.333], [5.809, 10.808, 7.749], [8.227, 0.937, 10.826], [5.351, 9.933, 3.566], [6.145, 5.699, 2.518], [3.722, 6.047, 6.574], [0.31, 3.187, 7.052], [5.973, 8.026, 8.107], [6.963, 9.725, 9.946], [5.887, 0.278, 0.618], [0.172, 4.37, 3.585], [2.962, 7.673, 8.513], [0.271, 8.366, 0.112], [6.58, 5.3, 10.952], [9.966, 9.349, 5.592], [0.368, 2.208, 1.878], [6.243, 5.55, 7.849], [0.794, 10.796, 5.785], [3.959, 9.71, 1.197], [6.648, 5.731, 5.239], [8.266, 3.043, 1.349], [0.843, 6.885, 2.118], [3.31, 10.727, 4.75], [1.877, 9.897, 9.801], [10.441, 9.739, 9.2], [9.567, 4.546, 5.656], [4.705, 3.645, 6.82], [7.438, 9.949, 5.161], [8.897, 5.05, 3.108], [1.425, 5.698, 8.067], [5.551, 1.104, 4.94], [7.277, 8.265, 3.226], [2.342, 4.089, 5.632], [3.704, 7.653, 2.863], [9.227, 1.577, 6.64], [1.785, 7.617, 6.081], [9.471, 2.476, 3.462], [0.135, 10.997, 0.342], [8.095, 9.971, 1.241], [8.404, 10.23, 7.417], [2.397, 1.689, 6.705], [8.09, 7.661, 6.417], [5.273, 7.369, 0.655], [10.345, 10.997, 3.491], [0.834, 2.159, 4.617], [0.813, 8.914, 3.844], [5.513, 8.093, 5.368], [10.51, 6.731, 4.339], [7.857, 7.245, 1.002], [4.203, 0.867, 2.566], [2.78, 7.541, 0.39], [1.068, 3.643, 9.638], [0.102, 1.448, 9.108], [6.91, 3.53, 3.67], [9.513, 3.533, 8.668], [2.926, 10.005, 7.374], [6.111, 3.203, 9.075], [0.976, 5.881, 10.745], [3.372, 5.09, 9.759], [9.787, 8.394, 2.429]], "Si": [[3.866, 4.578, 5.809], [8.481, 9.169, 6.225], [11.029, 10.101, 4.603], [2.364, 6.754, 7.257], [6.086, 3.924, 7.638], [6.391, 8.999, 4.347], [3.01, 9.314, 8.805], [6.513, 6.319, 1.089], [0.34, 9.746, 10.393], [4.332, 0.175, 1.085], [4.644, 0.246, 3.992], [10.04, 5.195, 4.283], [11.044, 7.695, 3.173], [3.948, 8.112, 1.371], [1.804, 5.142, 9.561], [8.258, 8.471, 1.964], [11.059, 2.97, 8.621], [5.882, 9.555, 8.713], [0.016, 2.783, 3.363], [7.252, 10.79, 11.107], [8.315, 3.547, 2.869], [6.101, 4.945, 3.981], [1.488, 2.776, 5.98], [1.219, 7.164, 0.569]], "Y": [[10.39, 11.075, 7.559], [7.054, 0.844, 6.472], [9.646, 0.743, 1.671], [7.749, 3.246, 10.361], [1.402, 1.639, 11.039], [5.031, 6.433, 9.538], [3.297, 8.422, 4.762]]}}, "structure_relaxed_by_dft": {"cubic_cell_side_angstrom": 11.06, "positions_angstrom": {"Al": [[2.512, 0.049, 6.184], [9.016, 3.299, 6.754], [6.443, 6.918, 6.535]], "O": [[7.244, 3.262, 6.728], [3.361, 1.001, 0.08], [4.423, 9.34, 9.525], [4.446, 4.63, 4.254], [5.732, 10.801, 7.744], [8.195, 0.93, 10.768], [5.428, 9.966, 3.453], [6.127, 5.661, 2.482], [3.631, 6.106, 6.454], [0.322, 3.096, 7.019], [5.927, 8.012, 8.019], [6.937, 9.66, 9.895], [5.874, 0.262, 0.639], [0.185, 4.365, 3.567], [2.897, 7.612, 8.507], [0.305, 8.282, 0.113], [6.525, 5.285, 10.864], [9.932, 9.338, 5.594], [0.365, 2.201, 1.849], [6.171, 5.552, 7.814], [0.829, 10.762, 5.78], [3.895, 9.68, 1.189], [6.544, 5.713, 5.209], [8.227, 3.045, 1.346], [0.881, 6.826, 2.141], [3.335, 10.609, 4.72], [1.852, 9.871, 9.752], [10.356, 9.644, 9.173], [9.555, 4.533, 5.663], [4.646, 3.69, 6.762], [7.42, 9.922, 5.12], [8.848, 5.045, 3.125], [1.388, 5.622, 8.035], [5.487, 1.133, 4.929], [7.27, 8.202, 3.204], [2.283, 4.106, 5.6], [3.722, 7.642, 2.891], [9.159, 1.557, 6.622], [1.638, 7.631, 6.117], [9.43, 2.474, 3.459], [0.123, 10.911, 0.372], [8.073, 9.905, 1.231], [8.32, 10.159, 7.409], [2.477, 1.689, 6.636], [8.046, 7.612, 6.351], [5.296, 7.388, 0.673], [10.31, 10.965, 3.489], [0.866, 2.133, 4.567], [0.848, 8.886, 3.84], [5.48, 8.105, 5.319], [10.477, 6.721, 4.35], [7.878, 7.179, 0.98], [4.141, 0.894, 2.544], [2.813, 7.455, 0.4], [1.076, 3.571, 9.592], [0.075, 1.394, 9.084], [6.857, 3.504, 3.659], [9.465, 3.506, 8.624], [2.956, 9.921, 7.334], [6.074, 3.15, 8.989], [0.992, 5.79, 10.726], [3.383, 5.043, 9.683], [9.783, 8.362, 2.414]], "Si": [[3.805, 4.604, 5.74], [8.435, 9.124, 6.194], [11.006, 10.073, 4.598], [2.267, 6.73, 7.238], [6.032, 3.927, 7.581], [6.374, 8.982, 4.287], [2.988, 9.255, 8.781], [6.506, 6.294, 1.065], [0.32, 9.672, 10.359], [4.308, 0.188, 1.071], [4.627, 0.254, 3.95], [10.008, 5.186, 4.288], [11.027, 7.662, 3.173], [3.95, 8.087, 1.389], [1.808, 5.067, 9.522], [8.256, 8.411, 1.945], [10.998, 2.913, 8.582], [5.849, 9.52, 8.667], [0.03, 2.776, 3.339], [7.228, 10.724, 11.055], [8.27, 3.54, 2.87], [6.037, 4.918, 3.94], [1.505, 2.743, 5.939], [1.249, 7.085, 0.585]], "Y": [[10.319, 10.98, 7.534], [6.992, 0.859, 6.454], [9.587, 0.745, 1.669], [7.681, 3.236, 10.313], [1.409, 1.59, 10.986], [4.971, 6.471, 9.503], [3.243, 8.314, 4.815]]}}, "run_times": ["melt and quench on the learned potential PET-MAD-S 1.6 (with VASP's single points, to correct its pressure), 6 runs (97 to 102 atoms): 4,576 to 4,898 s each on 4 vCPUs (Intel Xeon).", "r²SCAN+rVV10 relaxation in VASP, 6 runs (97 to 102 atoms): 256 to 807 s each on 16 vCPUs (AMD EPYC, Intel Xeon).", "r²SCAN response to a field in VASP, 4 runs (97 to 102 atoms): 977 to 2,430 s each on 16 vCPUs (AMD EPYC, Intel Xeon).", "r²SCAN+rVV10 force constants in VASP, 4 runs (97 to 102 atoms): 687 to 1,149 s each on 16 vCPUs (AMD EPYC).", "r²SCAN+rVV10 elastic constants in VASP, 6 runs (97 to 102 atoms): 641 to 1,449 s each on 16 vCPUs (AMD EPYC, Intel Xeon).", "HSE06 levels in VASP, 4 runs (97 to 102 atoms): 125 to 501 s each on 16 vCPUs (AMD EPYC, Intel Xeon).", "r²SCAN optical spectrum in VASP, 4 runs (97 to 102 atoms): 459 to 740 s each on 16 vCPUs (AMD EPYC)."]}